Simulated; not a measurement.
{"formula": "NiSn", "space_group": "Pbam", "property": "electric field gradients and quadrupole couplings", "method": {"name": "r²SCAN", "program": "our DFT code", "known_error": "In our tests on 74 crystals, 83 quadrupole couplings of various elements lay typically 10% from the measured ones, and within 25% four times in five, though small ones can be far off."}, "notes": ["The gradients are for atoms at rest. Vzz is the tensor's principal value of largest size. A coupling is the size of eQVzz/h, for the isotope's tabulated quadrupole moment Q (Stone, IAEA, INDC(NDS)-0833, 2021). A site's number counts its element's sites in the structure's order.", "Spin–orbit coupling is left out, which can move the gradients at and beside Sn. In our tests it moved some heavy elements' by next to nothing, and Bi's in Bi₂Se₃ by over half.", "The remaining notes are on the crystal's structure and ground state.", "A real form can lie above another if it is made at high pressure or temperature. DFT can also misrank two forms, as r²SCAN puts rutile above anatase, and hcp Co above bcc."], "caution": "Some of these results are doubtful; see the notes after them.", "structure": {"cell": {"a": 5.18, "b": 24.712, "c": 4.089}, "sites": [["Ni", "2a", 0, 0, 0], ["Ni", "2c", 0, 0.5, 0], ["Ni", "4g", 0.2249, 0.1056, 0], ["Ni", "4h", 0.0059, 0.3569, 0.5], ["Ni", "4h", 0.2262, 0.2547, 0.5], ["Sn", "4g", 0.0405, 0.711, 0], ["Sn", "4g", 0.228, 0.4097, 0], ["Sn", "4h", 0.0086, 0.1604, 0.5], ["Sn", "4h", 0.2423, 0.5387, 0.5]], "relaxed_in": "r²SCAN", "starting_structure": "a measured one from the Crystallography Open Database"}, "values": {"sites": {"Ni1": {"Vzz_1e21_V_per_m2": -2.96, "asymmetry": 0.94, "Vzz_axis": "towards a neighbouring Ni", "isotope": "61Ni", "quadrupole_coupling_size_MHz": 11.6, "highest_NQR_line_MHz": 6.6}, "Ni2": {"Vzz_1e21_V_per_m2": -3.12, "asymmetry": 0.75, "Vzz_axis": "towards a neighbouring Ni", "isotope": "61Ni", "quadrupole_coupling_size_MHz": 12.2, "highest_NQR_line_MHz": 6.67}, "Ni3": {"Vzz_1e21_V_per_m2": 1.75, "asymmetry": 0.43, "Vzz_axis": "at 37° to its shortest bond (to Sn)", "isotope": "61Ni", "quadrupole_coupling_size_MHz": 6.85, "highest_NQR_line_MHz": 3.53}, "Ni4": {"Vzz_1e21_V_per_m2": 2.23, "asymmetry": 0.31, "Vzz_axis": "at 21° to its shortest bond (to Sn)", "isotope": "61Ni", "quadrupole_coupling_size_MHz": 8.72, "highest_NQR_line_MHz": 4.43}, "Ni5": {"Vzz_1e21_V_per_m2": 2.92, "asymmetry": 0.95, "Vzz_axis": "along c", "isotope": "61Ni", "quadrupole_coupling_size_MHz": 11.5, "highest_NQR_line_MHz": 6.52}, "Sn1": {"Vzz_1e21_V_per_m2": -18.2, "asymmetry": 0.19}, "Sn2": {"Vzz_1e21_V_per_m2": 11.5, "asymmetry": 0.55}, "Sn3": {"Vzz_1e21_V_per_m2": 12.3, "asymmetry": 0.8}, "Sn4": {"Vzz_1e21_V_per_m2": -19.0, "asymmetry": 0.16}}}, "ground_state": {"method": "r²SCAN", "program": "our DFT code", "energy_above_hull_meV_per_atom": 18, "magnetic_order": "none"}, "notes_on_the_results": {"notes": ["At Ni2, a coarser mesh of k-points changes the gradient by 9%.", "At Ni3, a coarser mesh of k-points changes the gradient by 8%.", "At Ni4, a coarser mesh of k-points changes the gradient by 9%.", "At Ni5, a coarser mesh of k-points changes the gradient by 7%.", "By Löwdin's projections, Ni1's d orbitals hold 8.96 electrons, and dxy + dx²−y² − (dxz + dyz)/2 − dz² is 0.00, with z along the axis of Vzz; Ni2's d orbitals hold 8.97 electrons, and dxy + dx²−y² − (dxz + dyz)/2 − dz² is +0.01, with z along the axis of Vzz; Ni5's d orbitals hold 8.97 electrons, and dxy + dx²−y² − (dxz + dyz)/2 − dz² is +0.03, with z along the axis of Vzz. These counts move charge from anions to cations, so they compare only between sites with like neighbours, and to about 0.03 electron. A positive imbalance makes Vzz more positive, but uneven p orbitals, which aren't counted, often outweigh it.", "The gradient at Ni1, Ni2, Ni3, Ni4 and Ni5 is less sure than the known error says. In our repeats of gradients over 0.3 × 10²¹ V/m² that passed our other checks, our DFT code's and VASP's sizes differed by over a quarter at 17 of 48 sites of Ni and 12 of 44 of Ir, against 4% of all others.", "At Sn1, Sn2, Sn3 and Sn4, a coarser mesh of k-points may change the gradient by up to a quarter, or by 0.04 × 10²¹ V/m² where it is small.", "Where the asymmetry is near 1, Vzz's sign and axis say little.", "The remaining notes are on the crystal's structure and ground state.", "The crystal lies 18 meV per atom above another structure of this formula, in space group P6_3/mmc."]}, "run_times": {"this_property": ["Our DFT code, r²SCAN single point with electric field gradients, 2 runs (32 atoms): 55 s (96 k-points) and 62 s (220 k-points) on 16 vCPUs (AMD EPYC).", "Our DFT code, r²SCAN single point (32 atoms, 200 k-points): 2.1 min on 16 vCPUs (AMD EPYC).", "Together these used 64 vCPU-minutes."]}}